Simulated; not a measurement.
{"fragment": "tmeda", "formula": "C6H16N2", "abbreviations": {"tmeda": "tetramethylethylenediamine, C6H16N2"}, "face": "δ-Ni₂Si(100)", "about": "Part of a network of reactions for the thermal atomic layer deposition of Ni2Si on itself. The slab was cut from the crystal at rev-vdW-DF2's lattice (a = 5.016, b = 3.715, c = 7.040 Å), and is 6.9 Å thick, with its lowest 44% of atoms held and Ni outermost. In rev-vdW-DF2 it had the lowest surface energy, by only 1 to 3%, of 57 endings of 9 low-index faces that aren't polar, each in its smallest cell, at chemical potentials midway between those of the film's equilibria with its two neighbouring solids. In rev-vdW-DF2's tests of this slab with Cl, CO and an adatom, a finer k-mesh than the energies' moved an energy of adsorption by up to 0.007 eV (0.5%), a wider cell (where the site was the same) by 0.009 eV (0.7%), and more held layers by 0.07 eV (5.0%), where the percentages are of those energies' mean size. The film is taken to be this form of the crystal, though it may grow in another, or be amorphous.", "method": "Plane-wave PAW DFT. rev-vdW-DF2 made the structures and vibrations, from starts that learned potentials proposed, and r²SCAN+rVV10, optB88-vdW and RPBE are single points on those structures. optB88-vdW is close kin to rev-vdW-DF2, so their agreement shows little, and RPBE has no dispersion, so it binds large fragments too weakly. A star marks what is adsorbed. Each fragment is alone in its cell on a clean face, where a film that grows is crowded and rough. Energies are electronic, with no zero-point energy unless they say so. The slab is Ni48Si24, with its lowest 32 atoms held, in a cell of 1.05 nm² by 25 Å, with a dipole correction. Its k-mesh is 2×2 shifted for structures and 3×3 for energies, which are extrapolated from a Gaussian smearing of 0.2 eV. Each energy had a search for lower electronic states. rev-vdW-DF2's also tested for a magnet, and the other methods have spin only where it found one. Free molecules and solids were relaxed in rev-vdW-DF2 too, in cells and meshes of their own, and each method has one cutoff for them and the slab. Atoms count as bonded within 1.22 times the sum of their covalent radii plus 0.1 Å, and hollows of different stacking aren't told apart. Wavenumbers are with the slab held still, so by the reduced mass the stretch of a bond to one of its atoms is too low, by up to about half where that atom is much the lighter.", "search": "The learned potential PET-MAD relaxed 112 starts, which were made by docking it at random sites. It then tried 96 changes to the lowest. Another learned potential relaxed 144 more starts. DFT relaxed 2 of the proposed structures.", "known_errors": ["Against 9 binding energies of H, O and small molecules on Ru, Rh and Ir, derived from measurements, the mean absolute error was 0.33 eV (29% of the mean size) in rev-vdW-DF2, 0.49 (43%) in r²SCAN+rVV10, 0.33 (29%) in optB88-vdW and 0.29 (25%) in RPBE. In rev-vdW-DF2, all of them were too strong. RPBE's error is mostly that of NH₃ and two alkanes, which it binds too weakly or not at all. In rev-vdW-DF2, 7 differences between them of over 0.2 eV (0.61 on average) were 25% off, and 100% had the right sign. So rev-vdW-DF2 missed our pass mark (0.2 eV and 25%, with differences under 50% off and 85% right in sign). Trends between faces are barely tested. No measured case had a halogen, a precursor or a large ligand, or was on Mo or a compound.", "A random 75 early fragments were searched again, about three times as hard and from another seed. In rev-vdW-DF2 that found a state over 0.1 eV lower (3% of a mean formation energy) in 6 of them, by at most 0.8 eV. The larger ones among them had had about 50 to 65 starts on PET-MAD, where later ones have 112."], "adsorption_energy_eV": {"reaction": "tmeda(g) → tmeda*", "rev-vdW-DF2": -2.47, "r²SCAN+rVV10": -2.81, "optB88-vdW": -2.56, "RPBE": -0.77, "range": "2.04 eV, 95% of their mean size (0.34 eV without RPBE)", "signs": "agree"}, "formation_energy_eV": {"reaction": "6 CH4(g) + 2 NH3(g) → tmeda* + 7 H2(g)", "rev-vdW-DF2": 3.27, "r²SCAN+rVV10": 3.67, "optB88-vdW": 3.16, "RPBE": 6.39, "range": "3.23 eV, 78% of their mean size (0.51 eV without RPBE)", "signs": "agree"}, "desorption": {"about": "Whole, by detailed balance with an ideal gas, assuming that every collision sticks with no barrier, on 15 sites a nm². It may react sooner. The adsorbate's atoms vibrate harmonically on a rigid slab, with imaginary modes and those under 50 cm⁻¹ raised to that, which understates the entropy of what is loosely bound.", "°C": [200, 300, 400], "rev-vdW-DF2_zero_point_change_on_adsorbing_eV": 0.11, "free_energy_of_adsorption_at_10_Pa_eV": {"rev-vdW-DF2": [-0.89, -0.58, -0.27], "r²SCAN+rVV10": [-1.22, -0.92, -0.61], "optB88-vdW": [-0.97, -0.66, -0.36]}, "log10_rate_constant_per_s": {"rev-vdW-DF2": [-5.6, -1.3, 1.7], "r²SCAN+rVV10": [-9.2, -4.2, -0.8], "optB88-vdW": [-6.5, -2.0, 1.1], "range": [3.6, 2.9, 2.5]}, "unbound_at_this_structure_or_too_weakly_bound_for_a_rate_in": ["RPBE"]}, "in_rev-vdW-DF2": {"bonded": "N to 1 Ni (×2)", "bonds_to_the_slab_Å": {"N5–Ni(s)": [2.07], "N16–Ni(s)": [2.06]}, "own_bonds_Å": {"C1–N5": 1.49, "N5–C6": 1.48, "N5–C10": 1.49, "C10–C13": 1.53, "C13–N16": 1.5, "N16–C17": 1.49, "N16–C21": 1.48}, "bader_charge_e": 0.13, "bader_charges_e": {"C1": 0.28, "N5": -0.91, "C6": 0.29, "C10": 0.29, "C13": 0.29, "N16": -0.91, "C17": 0.28, "C21": 0.29}, "work_function_eV": {"clean": 4.95, "with_it": 3.28}, "d_band_centre_of_the_bonded_atoms_when_clean_eV": -1.34, "largest_move_of_a_slab_atom_Å": 0.11, "wavenumbers_cm-1": "57 69 75 142 174 184 186 218 220 271 282 306 310 336 344 350 443 459 467 483 525 795 811 863 962 968 995 1006 1043 1061 1084 1093 1119 1137 1166 1169 1216 1218 1275 1301 1334 1378 1385 1395 1410 1413 1418 1419 1423 1428 1432 1438 1441 1443 1451 1457 2860 2872 2874 2877 2881 2887 2974 2978 2979 2980 3000 3004 3018 3018 3043 3050", "poses_and_their_eV_above_it_on_the_structures_mesh": [["N to 1 Ni (×2)", 0.0], ["N to 1 Ni (×2)", 0.34]], "structure_Å": "C1 0.00 0.00 2.55; H2 0.92 0.39 2.10; H3 0.06 0.08 3.65; H4 -0.85 0.60 2.18; N5 -0.19 -1.42 2.16; C6 -1.43 -1.90 2.80; H7 -1.62 -2.95 2.53; H8 -2.27 -1.30 2.42; H9 -1.37 -1.80 3.90; C10 1.01 -2.16 2.66; H11 1.86 -1.79 2.07; H12 1.17 -1.86 3.72; C13 0.90 -3.68 2.57; H14 0.12 -3.97 1.85; H15 0.62 -4.09 3.56; N16 2.16 -4.36 2.13; C17 2.02 -5.80 2.44; H18 1.97 -5.94 3.54; H19 1.09 -6.19 1.99; H20 2.87 -6.35 2.03; C21 3.34 -3.86 2.87; H22 3.18 -3.96 3.96; H23 3.56 -2.82 2.61; H24 4.21 -4.46 2.58; Ni(s) -0.29 -1.53 0.10; Ni(s) 2.38 -4.10 0.10"}, "run_times": ["a search for a fragment's poses with the learned potential PET-MAD (96 atoms): 759 s on 16 vCPUs (Intel Xeon).", "relaxations with a learned potential, and not DFT (96 atoms): 18 s on one shared H100.", "rev-vdW-DF2 relaxation of a slab, 3 runs (72 to 96 atoms): 23 to 254 s each on 16 vCPUs (AMD EPYC, Intel Xeon).", "rev-vdW-DF2 single point on a slab, with a search for lower electronic states, 3 runs (72 to 96 atoms): 17 to 614 s each on 16 vCPUs (AMD EPYC, Intel Xeon).", "r²SCAN+rVV10 single point on a slab, with a search for lower electronic states, 2 runs (72 to 96 atoms): 100 to 134 s each on 16 vCPUs (AMD EPYC).", "optB88-vdW single point on a slab, with a search for lower electronic states, 2 runs (72 to 96 atoms): 37 to 90 s each on 16 vCPUs (AMD EPYC, Intel Xeon).", "RPBE single point on a slab, with a search for lower electronic states, 2 runs (72 to 96 atoms): 30 to 75 s each on 16 vCPUs (AMD EPYC, Intel Xeon).", "rev-vdW-DF2 force constants of an adsorbate by finite differences in the DFT code, 4 runs (96 atoms): 472 to 1,690 s each on 16 vCPUs (AMD EPYC, Intel Xeon)."]}